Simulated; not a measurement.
{"formula": "Ag2CdGeSe4", "space_group": "I-42m", "property": "phonon spectrum", "method": {"name": "harmonic phonons by finite displacements in r²SCAN+rVV10", "program": "Our DFT code for the forces and phonopy 4.13 for the interpolation, with our own scripts for the force constants and sums", "known_error": "In our tests of r²SCAN, 11 of 136 crystals with a measured structure had an imaginary mode, and in 7 crystals whose lowest mode was at 20i to 73i cm⁻¹, VASP's lay within 9 cm⁻¹ of it."}, "notes": ["The force constants are from frozen waves at 4 distinct wavevectors, on a superlattice that is at least 11 Å across. The softest waves were calculated again with more k-points.", "The band gap in r²SCAN+rVV10 is too small for Born charges, so the LO–TO splitting is left out near Γ, and the top of each band of modes may be too low. So may the highest frequency, and any gap between the bands may be too wide or not be real.", "The zone's boundary is listed only where a wave doubles the cell.", "The dispersion's lines are in the reciprocal axes of the conventional cell, and run from Γ up to the wave that doubles the primitive cell. A point with * is interpolated, which is least sure for the lowest branches, and can make a real mode imaginary. Without the LO–TO splitting, its longitudinal modes may be too low at ζ = 0, and any interpolated point is less sure.", "A negative frequency is an imaginary one.", "Wavevectors q are in the reciprocal axes of the conventional cell.", "The remaining notes are on the crystal's structure and ground state.", "r²SCAN+rVV10 puts Cu's and Ag's filled d levels too high, so such a compound's gap is typically 0.6 to 1.1 eV too narrow, and can close."], "caution": "Some of these results are doubtful; see the notes after them.", "structure": {"cell": {"a": 5.856, "c": 12.126}, "sites": [["Ag", "4d", 0, 0.5, 0.25], ["Cd", "2a", 0, 0, 0], ["Ge", "2b", 0, 0, 0.5], ["Se", "8i", 0.2286, 0.2286, 0.3812]], "relaxed_in": "r²SCAN+rVV10", "starting_structure": "a calculated one, made by putting other elements into a structure from the Materials Project or the Crystallography Open Database and relaxing it with the learned potential PET-OMat"}, "values": {"has_imaginary_modes": true, "most_imaginary_frequency_cm-1": -12, "most_imaginary_at": "q = (0, 0, 1)", "highest_frequency_cm-1": 283, "optical_frequencies_at_gamma_cm-1": [20, 20, 32, 56, 56, 63, 124, 124, 125, 150, 158, 158, 169, 170, 170, 184, 189, 200, 253, 253, 272], "frequencies_at_zone_boundary_cm-1": {"q = (0, 0, 1)": [-12, 21, 21, 32, 32, 53, 53, 54, 89, 94, 129, 129, 158, 158, 168, 168, 168, 174, 178, 181, 201, 257, 257, 283], "q = (1/2, 0, 1/2)": [16, 23, 30, 34, 45, 54, 64, 68, 95, 102, 116, 120, 151, 156, 160, 163, 173, 175, 182, 187, 202, 260, 262, 268], "q = (1/2, 1/2, 0)": [16, 27, 32, 33, 34, 43, 49, 54, 98, 114, 118, 127, 147, 157, 160, 165, 172, 177, 180, 184, 204, 258, 262, 275]}, "dispersion_cm-1": {"(ζ, 0, 0)": {"ζ = 0": [0, 0, 0, 20, 20, 32, 56, 56, 63, 124, 124, 125, 150, 158, 158, 169, 170, 170, 184, 189, 200, 253, 253, 272], "ζ = 1/4*": [16, 21, 29, 32, 32, 48, 56, 57, 65, 120, 121, 123, 151, 154, 161, 164, 166, 180, 185, 186, 200, 256, 259, 267], "ζ = 1/2*": [14, 25, 31, 35, 41, 56, 64, 69, 90, 107, 114, 121, 153, 155, 156, 169, 170, 175, 182, 187, 202, 260, 264, 266], "ζ = 3/4*": [-5, 24, 28, 36, 39, 56, 58, 60, 90, 100, 120, 127, 156, 159, 162, 163, 170, 176, 179, 184, 201, 258, 262, 276], "ζ = 1": [-12, 21, 21, 32, 32, 53, 53, 54, 89, 94, 129, 129, 158, 158, 168, 168, 168, 174, 178, 181, 201, 257, 257, 283]}, "(ζ, ζ, 0)": {"ζ = 0": [0, 0, 0, 20, 20, 32, 56, 56, 63, 124, 124, 125, 150, 158, 158, 169, 170, 170, 184, 189, 200, 253, 253, 272], "ζ = 1/8*": [15, 16, 24, 26, 32, 37, 54, 57, 65, 120, 124, 125, 151, 157, 158, 165, 170, 175, 186, 187, 200, 254, 256, 270], "ζ = 1/4*": [21, 30, 30, 33, 34, 47, 49, 66, 75, 111, 121, 127, 150, 155, 157, 168, 170, 176, 183, 188, 201, 258, 260, 268], "ζ = 3/8*": [20, 27, 32, 34, 40, 44, 49, 56, 92, 110, 120, 128, 148, 157, 157, 166, 174, 177, 178, 186, 203, 259, 261, 272], "ζ = 1/2": [16, 27, 32, 33, 34, 43, 49, 54, 98, 114, 118, 127, 147, 157, 160, 165, 172, 177, 180, 184, 204, 258, 262, 275]}, "(0, 0, ζ)": {"ζ = 0": [0, 0, 0, 20, 20, 32, 56, 56, 63, 124, 124, 125, 150, 158, 158, 169, 170, 170, 184, 189, 200, 253, 253, 272], "ζ = 1/4*": [10, 10, 23, 23, 25, 29, 55, 55, 62, 123, 124, 124, 152, 158, 158, 170, 170, 170, 183, 188, 200, 253, 253, 274], "ζ = 1/2*": [17, 17, 20, 27, 27, 45, 53, 53, 64, 116, 126, 126, 157, 158, 158, 169, 169, 171, 182, 185, 201, 255, 255, 278], "ζ = 3/4*": [3, 20, 20, 31, 31, 53, 53, 53, 75, 106, 128, 128, 158, 158, 164, 169, 169, 173, 181, 181, 201, 256, 256, 281], "ζ = 1": [-12, 21, 21, 32, 32, 53, 53, 54, 89, 94, 129, 129, 158, 158, 168, 168, 168, 174, 178, 181, 201, 257, 257, 283]}}, "density_of_states": {"bin_width_cm-1": 20, "percent_of_modes": [4, 15, 11, 4, 3, 7, 5, 11, 14, 8, 4, 0, 5, 8, 0], "percent_imaginary": 0.2}, "mean_frequency_cm-1": null, "zero_point_energy_meV_per_atom": null, "vibrational_entropy_J_per_K_mol_atoms": null, "isochoric_heat_capacity_J_per_K_mol_atoms": null}, "ground_state": {"method": "r²SCAN+rVV10", "program": "our DFT code", "energy_above_hull_meV_per_atom": 21, "magnetic_order": "none"}, "notes_on_the_results": {"notes": ["With so small a gap the electrons are smeared by 0.15 eV, as a metal's are, which can put some of them across it.", "There are imaginary modes at 1 of the 4 wavevectors that were calculated. The lowest calculated mode is 12i cm⁻¹ at the zone-boundary point q = (0, 0, 1). It has 70% of its kinetic energy on Ag and 30% on Se. Ag moves furthest. So the crystal would probably distort at 0 K, unless zero-point motion prevents it. Heat can make such a structure stable, which harmonic phonons can't show.", "The sums over the modes don't count as values, since they need every mode to be real. With every imaginary mode, which is 0.2% of all, taken as a real one of the same size, the sums over the zone give a mean frequency of 129 cm⁻¹, a zero-point energy of 23.9 meV per atom, and at 298 K an entropy of 44.0 and a heat capacity of 23.9 J/(K·mol of atoms). The lowest gap in the spectrum runs from 129 to 147 cm⁻¹."]}, "run_times": {"this_property": ["Our DFT code, r²SCAN+rVV10 single point (8 atoms, 512 k-points): 41 s on 4 vCPUs (AMD EPYC).", "Our DFT code, r²SCAN+rVV10 single point, 59 runs: from 25 s (8 atoms, 1,024 k-points) to 3.8 min (16 atoms, 512 k-points) on 16 vCPUs (AMD EPYC), summing to 1.9 h.", "phonopy, phonon spectrum and thermal properties from given force constants (8 atoms): 2 s on 4 vCPUs (Intel Xeon).", "phonopy, phonon density of states from given force constants (8 atoms): 2 s on 4 vCPUs (Intel Xeon).", "phonopy, phonon dispersion from given force constants (8 atoms): 2 s on 4 vCPUs (Intel Xeon).", "Together these used 30 vCPU-hours."]}}